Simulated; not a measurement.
{"formula": "Dy3Al2", "space_group": "P4_2/mnm", "property": "magnetic moments under pressure", "method": {"name": "r²SCAN, from cells of slightly less and more volume with the shape and atoms relaxed, at 0 K", "program": "our DFT code", "known_error": "In our tests of r²SCAN on three strongly magnetic metals, the net moment's fall with pressure was within 12% of the measured one in two of them, but three times too small in YFe₂, and in 29 crystals whose d ln m/d ln V was 1 or more, another meta-GGA found no magnetic order in half, and typically differed by a factor of two in the rest; none of those tests used our PAW files with 4f in the core."}, "notes": ["The remaining notes are on the crystal's structure and ground state.", "Dy is calculated as trivalent, with its 4f electrons held in the core, so their moment and levels are left out. Its PAW file is pslibrary's, regenerated with an added f projector that was set by agreement with VASP."], "caution": "The crystal's structure or ground state is in some doubt; see the notes after the results.", "structure": {"cell": {"a": 8.213, "c": 7.594}, "sites": [["Dy", "4d", 0, 0.5, 0.25], ["Dy", "4f", 0.1508, 0.1508, 0], ["Dy", "4g", 0.2977, 0.7023, 0], ["Al", "8j", 0.3817, 0.3817, 0.1947]], "relaxed_in": "r²SCAN", "starting_structure": "a calculated one from the Materials Project"}, "values": {"log_moment_slope_with_log_volume": 0.32, "hydrostatic_bulk_modulus_GPa": 62.8}, "ground_state": {"method": "r²SCAN", "program": "our DFT code", "energy_above_hull_meV_per_atom": 15, "magnetic_order_without_4f_moments": "antiferromagnetic"}, "notes_on_the_results": {"notes": ["With 2% less and more volume (steps of 0.02 in ln V), and the shape and atoms relaxed, in the same magnetic order, the pressure changes by +1.30 and −1.21 GPa, which is a bulk modulus of 62.8 GPa. Each 1% of volume changes a by 0.32% and c by 0.36%.", "The integral of the spin density's size, which is 0.22 μB per atom, changes by −0.75% when squeezed and by +0.52% when stretched, so d ln m/d ln V is 0.32.", "The remaining notes are on the crystal's structure and ground state.", "Only some starts reach its moments, and DFT often gives such a metal moments that the real one lacks, so this one's may not be real. In the real crystal, ordered 4f spins can induce such weak moments, and set their order."]}, "run_times": {"this_property": ["Our DFT code, r²SCAN relaxation in a fixed cell, 6 runs (20 atoms, 200 k-points, spin-polarised): from 3.2 min (1 step) to 5.1 min (3 steps) on 16 vCPUs (AMD EPYC), summing to 26 min."]}}